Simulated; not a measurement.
{"formula": "NiSO4", "space_group": "Pmn2_1", "property": "band gap and magnetic moments under pressure", "method": {"name": "r²SCAN+U (U = 2.4 eV on Ni), from cells of slightly less and more volume with the shape and atoms relaxed, at 0 K", "program": "dft", "known_error": "In our tests of r²SCAN on nine mostly stiff crystals without moments, the gap's dE/d ln V was on average 1.0 eV from the measured one and its dE/dP 7 meV per GPa, though a soft crystal's error per GPa can be many times that, and those tests say nothing of a magnet's slopes."}, "notes": ["The remaining notes are on the crystal's structure and ground state.", "In our tests on oxides of divalent Mn or Ni, the gap in r²SCAN with a U was mostly too narrow, by up to 1.8 eV.", "r²SCAN+U can choose the wrong magnetic order, or give one to a crystal that really has none."], "structure": {"cell": {"a": 5.761, "b": 4.707, "c": 4.63}, "sites": [["Ni", "2a", 0, 0.0564, 0], ["S", "2a", 0, 0.6605, 0.4206], ["O", "2a", 0, 0.3658, 0.3295], ["O", "2a", 0, 0.6925, 0.734], ["O", "4b", 0.204, 0.8164, 0.2895]], "relaxed_in": "r²SCAN+U (U = 2.4 eV on Ni)", "starting_structure": "a calculated one from the Open Quantum Materials Database"}, "values": {"gap_slope_with_pressure_meV_per_GPa": 27.1, "gap_slope_with_log_volume_eV": -2.57, "least_direct_gap_slope_with_log_volume_eV": -3.06, "log_moment_slope_with_log_volume": 0.02, "hydrostatic_bulk_modulus_GPa": 94.9}, "ground_state": {"method": "r²SCAN+U", "program": "dft", "energy_above_hull_meV_per_atom": 49, "band_gap_eV": 4.02, "magnetic_order": "antiferromagnetic"}, "notes_on_the_results": {"notes": ["With 2% less and more volume (steps of 0.02 in ln V), and the shape and atoms relaxed, in the same magnetic order, the pressure changes by +2.01 and −1.79 GPa, which is a bulk modulus of 94.9 GPa. Each 1% of volume changes a by 0.31%, b by 0.37% and c by 0.32%.", "The r²SCAN+U gap changes by +48 meV when squeezed and by −55 meV when stretched, so dE/d ln V is −2.57 eV and dE/dP is 27.1 meV per GPa.", "The least direct gap changes by +59 meV when squeezed and by −63 meV when stretched, so its dE/d ln V is −3.06 eV and its dE/dP is 32.2 meV per GPa.", "The integral of the spin density's size, which is 0.33 μB per atom, changes by −0.04% when squeezed and by +0.04% when stretched, so d ln m/d ln V is 0.02.", "The remaining notes are on the crystal's structure and ground state.", "The crystal lies 49 meV per atom above another structure of this formula, a measured one (COD 2310561) in space group Cmcm."]}, "run_times": {"this_property": ["r²SCAN+U relaxation in a fixed cell, 6 runs (24 atoms, 144 k-points, spin-polarised): from 24 s (2 steps) to 48 s (5 steps) on 16 vCPUs (AMD EPYC), summing to 3.6 min.", "r²SCAN+U single point with band energies, 3 runs (24 atoms, 144 k-points, bands at 81 k-points, spin-polarised): 38 to 54 s each on 16 vCPUs (AMD EPYC), summing to 2.3 min.", "Together these used 94 vCPU-minutes."]}}